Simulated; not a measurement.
{"formula": "MnRhCuGa", "space_group": "F-43m", "property": "altermagnetism and spin splitting", "method": {"name": "r²SCAN", "program": "dft", "known_error": "Its classing of a given order agreed with a second analysis for all 137 antiferromagnets in our tests, so it is as sure as the calculated order and structure."}, "notes": ["In the calculated order, spins are opposed in half of the Mn–Mn pairs at 4.24 Å and in all at 5.99 Å. The real crystal's pattern can be another.", "The remaining notes are on the crystal's structure and ground state.", "r²SCAN can give a metal moments that are too large, or that the real one lacks, and can choose the wrong order."], "caution": "The crystal's structure or ground state is in some doubt; see the notes after the results.", "structure": {"cell": {"a": 5.99}, "sites": [["Mn", "4a", 0, 0, 0], ["Rh", "4c", 0.25, 0.25, 0.25], ["Cu", "4d", 0.75, 0.75, 0.75], ["Ga", "4b", 0.5, 0.5, 0.5]], "relaxed_in": "r²SCAN", "starting_structure": "a calculated one from the Open Quantum Materials Database"}, "values": {"is_altermagnet": false, "largest_spin_moment_within_a_sphere_μB": 3.83}, "ground_state": {"method": "r²SCAN", "program": "dft", "energy_above_hull_meV_per_atom": 70, "magnetic_order": "antiferromagnetic"}, "notes_on_the_results": {"notes": ["It isn't an altermagnet, since a translation takes one spin's atoms to the other's, which makes the two spins' bands the same at every k-point. None of the orders that were searched is one.", "The remaining notes are on the crystal's structure and ground state.", "In its magnetic order, a distortion strains the crystal by up to 0.2% and shifts atoms by up to 0.03 Å, which is averaged out in the structure that is given."]}}